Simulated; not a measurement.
{"step": "MoF5* + BH2* → MoF4* + BH2F*", "covered_by": "B*, 26 in the cell, or 23.2 a nm²", "face": "Mo(110)", "about": "Part of a network of reactions for the thermal atomic layer deposition of Mo on itself. The slab was cut from the crystal at rev-vdW-DF2's lattice (a = 3.149 Å), and is 6.7 Å thick, with its lowest 50% of atoms held. In rev-vdW-DF2's tests of this slab with Cl, CO and an adatom, a finer k-mesh than the energies' moved an energy of adsorption by up to 0.03 eV (1.5%), a wider cell (where the site was the same) by 0.02 eV (0.8%), and more held layers by 0.02 eV (0.9%), where the percentages are of those energies' mean size. ", "method": "Plane-wave PAW DFT in our DFT code. rev-vdW-DF2 made the structures and vibrations, from starts that learned potentials proposed, and r²SCAN+rVV10, optB88-vdW and RPBE are single points on those structures. optB88-vdW is close kin to rev-vdW-DF2, so their agreement shows little. RPBE has no dispersion, so it binds large fragments too weakly, to the slab and to each other. A star marks what is adsorbed. Energies are electronic, with no zero-point energy unless they say so. PET-MAD ran with D3 dispersion. The slab is Mo64, with its lowest 32 atoms held, in a cell of 1.12 nm² by 25 Å, with a dipole correction. Its k-mesh is 2×2 shifted for structures and 3×3 for energies, which are extrapolated from a Gaussian smearing of 0.2 eV. Each energy had a search for lower electronic states. rev-vdW-DF2's also tested for a magnet, and the other methods have spin only where it found one. In a bond or a structure the slab's atoms are marked (s) and the layer's (l), and z is from the slab's highest atom under the layer alone. Atoms count as bonded within 1.22 times the sum of their covalent radii plus 0.1 Å, and hollows of different stacking aren't told apart. Wavenumbers are with the slab held still, so by the reduced mass the stretch of a bond to one of its atoms is too low, by up to about half where that atom is much the lighter. The layer is held still too, so the stretch of a heavy atom's bond to one of its light atoms can be several times too low. The layer serves as the surface. Its atoms stay near their places in the lowest arrangement found in which all touch the slab, and none of the slab's moves by over about 1.8 Å. Each energy is taken against that layer alone. Whatever the equation names is added to the whole layer. Whether such a layer would form, or last at a process's temperature, isn't tested here. Each reactant and product is at its lowest found, in a cell of its own with the whole layer.", "the_layer_alone_in_rev-vdW-DF2": {"copies_by_their_bonds": {"B to 3 Mo": 22, "B to 4 Mo": 4}, "contacts_of_bonding_length_between_copies": {"B–B": 40}}, "search": "The learned potential PET-MAD began 18 scans and 40 guesses with the bonds half made, and refined the lowest. DFT tried 1 of its lowest paths, and a lower one may exist. Moves between sites are taken to be faster than the step.", "known_errors": ["Against 15 barriers of small molecules on Ru, Rh, Ir and NiAl, derived from measurements (three are those of functionals that match molecular beams, one of them RPBE), the mean absolute error was 0.41 eV (46% of the mean size) in rev-vdW-DF2, 0.50 (55%) in r²SCAN+rVV10, 0.35 (39%) in optB88-vdW and 0.16 (18%) in RPBE. On average rev-vdW-DF2 put the 7 from the gas 0.56 eV (77%) too low, the 5 splittings on the surface 0.29 eV (31%) too low and the 3 recombinations 0.28 eV (22%) too high. In rev-vdW-DF2, 29 differences between them of over 0.2 eV (0.87 on average) were 58% off, and 86% had the right sign. So rev-vdW-DF2 missed our pass mark (0.2 eV and 25%, with differences under 50% off and 85% right in sign). RPBE met it. Trends between faces are barely tested. No measured case had a halogen, a precursor or a large ligand, or was on Mo or a silicide.", "In all 26 whole reactions that were checked against tabulated enthalpies (of metal halides, carbonyls and RuO₄), all four methods put the way from the gaseous precursor to the film too far uphill, by a mean 1.6 to 1.9 eV a molecule (47% to 57% of the mean size). Their spread doesn't show this error, and how it's shared among the steps is unknown.", "That check is of clean faces. Among spectators only two values were checked, water's binding among O on Ru and CO's barrier to burning among O on Rh (with 0.44 of a layer, against the measured 0.5), and the mean absolute error was 0.18 eV (20% of the mean size) in rev-vdW-DF2, 0.33 (37%) in r²SCAN+rVV10, 0.18 (21%) in optB88-vdW and 0.27 (30%) in RPBE. These are too few for a pass.", "A lower arrangement may exist. A fragment that is no step's reactant has seldom had such a start.", "Of 161 random states and tops on covered faces, a search twice as long from another seed found one lower by over 0.1 eV for 29 (18%), by 1.12 eV at most, and only a higher one for 25. It found one for 1 of the 2 that had none.", "In 14 random cases with no spin in the narrower cells, VASP's r²SCAN+rVV10 gave the saddles' heights over their two ends within 0.008 eV of this program's on average (1.0% of their mean size), and 0.04 eV at worst."], "outcome": "On the lowest proposed path DFT couldn't converge this step's saddle, so the barrier is only an estimate, which may be too high or too low. The top is no stationary point: DFT relaxed it with its reacting coordinates held where PET-MAD's path was highest, and with springs on any other bond within the adsorbate that was about to part. ", "top_above_the_reactants_eV": {"clean": {"rev-vdW-DF2": 0.79, "r²SCAN+rVV10": 0.83, "optB88-vdW": 0.78, "RPBE": 0.84}}, "top_above_the_products_eV": {"clean": {"rev-vdW-DF2": 1.15, "r²SCAN+rVV10": 1.03, "optB88-vdW": 1.13, "RPBE": 1.09}}, "reaction_energy_eV": {"covered": {"rev-vdW-DF2": -1.22, "r²SCAN+rVV10": -1.28, "optB88-vdW": -1.16, "RPBE": -1.35, "range": "0.19 eV, 15% of their mean size (0.12 eV without RPBE)", "signs": "agree"}, "clean": {"rev-vdW-DF2": -0.36, "r²SCAN+rVV10": -0.2, "optB88-vdW": -0.35, "RPBE": -0.25}}, "in_rev-vdW-DF2": {"apart": {"MoF5*": "Mo to 6 B; F to 1 B (×2)", "BH2*": "B to 3 B", "MoF4*": "Mo to 6 B and 1 Mo; F to 1 B", "BH2F*": "B to 2 B; H to 1 B"}, "at_the_top": {"bonds_to_the_slab_Å": {"Mo1–B(l)": [2.28, 2.33, 2.43, 2.43, 2.45, 2.56], "Mo1–Mo(s)": [3.4], "F5–B(l)": [1.42], "F6–B(l)": [1.46], "B7–B(l)": [1.67, 1.79], "H9–B(l)": [1.34]}, "own_bonds_Å": {"Mo1–F2": 1.87, "Mo1–F3": 1.92, "Mo1–F4": 2.03, "Mo1–F5": 2.43, "Mo1–F6": 2.29, "B7–H8": 1.19, "B7–H9": 1.35}, "bader_charge_e": -1.35, "bader_charges_e": {"Mo1": 2.04, "F2": -0.55, "F3": -0.58, "F4": -0.63, "F5": -0.8, "F6": -0.77, "B7": 0.98, "H8": -0.49, "H9": -0.55}, "work_function_eV": {"the_layer_alone": 5.95, "with_it": 6.35}, "wavenumbers_cm-1": "159i 96 115 136 164 177 186 207 227 234 248 251 281 293 357 406 549 555 605 631 646 657 694 743 1385 1868 2687"}}, "notes": ["Past the top further bonds part, to give MoF3* + BHF* + F* + H*, so the path doesn't end at the equation's products."], "doubts": ["Some of these results are doubtful; see the notes after them."], "notes_on_the_results": {"doubts": ["In MoF5* one Mo–F bond is 2.49 Å, against another's 1.87, so that ligand has nearly left.", "In rev-vdW-DF2 4 of 5 starts of MoF5* on the clean face didn't stay as they were. The lowest of those became MoF4* + F*, 0.76 eV below the given state, which may be short-lived.", "On PET-MAD 55 of 64 starts of MoF5* on the clean face broke up, so it may split as it lands. Its state is only the lowest that stayed whole.", "In rev-vdW-DF2 2 of 5 starts of BH2* didn't stay as they were. The lowest of those became BH* + H*, 0.57 eV below the given state, which may be short-lived.", "In rev-vdW-DF2 1 of 5 starts of MoF4* didn't stay as they were. The lowest of those became MoF2* + 2 F*, 1.15 eV below the given state, which may be short-lived.", "BH2F* is 0.29 eV higher in rev-vdW-DF2 in the lowest pose found with no bond past the usual limit.", "On the clean face, past the top the new bond has formed, but the products are still joined. DFT didn't follow the rest of the way, so the barrier may be too low."]}, "run_times": ["a search for a fragment's layers with the learned potential PET-MAD (90 atoms): 1,291 s on 16 vCPUs (AMD EPYC).", "anneals by molecular dynamics, and relaxations with a learned potential, and not DFT (90 atoms): 108 s on one shared H100.", "relaxations with a learned potential, and not DFT (90 atoms): 1 s on one shared H100.", "rev-vdW-DF2 relaxation of a slab in our DFT code, 5 runs (90 atoms): 45 to 134 s each on 16 vCPUs (AMD EPYC, Intel Xeon).", "rev-vdW-DF2 single point on a slab in our DFT code, with a search for lower electronic states, 4 runs (90 to 99 atoms): 34 to 2,454 s each on 16 vCPUs (AMD EPYC, Intel Xeon).", "a search for a fragment's poses with the learned potential PET-MAD (96 atoms): 1,015 s on 16 vCPUs (AMD EPYC).", "a search for a step's saddles with the learned potential PET-MAD (99 atoms): 1,632 s on 16 vCPUs (AMD EPYC).", "rev-vdW-DF2 search for a saddle and its ends in our DFT code, with the learned potential PET-MAD choosing the steps (99 atoms): 7,954 s on 16 vCPUs (Intel Xeon).", "r²SCAN+rVV10 single point on a slab in our DFT code, with a search for lower electronic states, 2 runs (90 to 99 atoms): 268 to 296 s each on 16 vCPUs (Intel Xeon).", "optB88-vdW single point on a slab in our DFT code, with a search for lower electronic states, 2 runs (90 to 99 atoms): 79 to 175 s each on 16 vCPUs (Intel Xeon).", "RPBE single point on a slab in our DFT code, with a search for lower electronic states, 2 runs (90 to 99 atoms): 60 to 146 s each on 16 vCPUs (AMD EPYC, Intel Xeon).", "rev-vdW-DF2 force constants of an adsorbate by finite differences in our DFT code, 2 runs (99 atoms): 435 to 453 s each on 16 vCPUs (AMD EPYC)."]}